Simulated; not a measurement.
{"formula": "MnNi2Ir", "space_group": "I-4m2", "property": "relaxed structure and formation energy", "method": {"name": "r²SCAN", "program": "dft", "known_error": "On magnetic metals in our tests, it missed measured formation enthalpies by 0.08 eV per atom and volumes by 2% on average. Its competing phases and elements may have used any of our builds. Put on one zero, their energies agreed within 0.13 meV per atom in nine of ten, but about one magnetic run in fifty ended in another state."}, "notes": ["A learned potential took the relaxation's first steps, and DFT finished it. No distortion of lower symmetry was looked for, except any that an order of spins or orbitals brings, so the crystal may be unstable against one.", "The values with spin–orbit coupling rest on a further run, with no atom moved and the spins started along c. All the others leave it out.", "The hull is built from a list of measured and predicted phases of these elements, in the same method. Most of those were relaxed by a learned potential and then loosely by DFT, which in a few left the potential's cell as it was.", "In our tests the cohesive energies of 22 transition metals missed by 0.4 eV per atom on average, and a compound carries its elements' errors in proportion.", "The states at the Fermi level are averaged over about 0.1 eV.", "A label such as Ni1 counts that element's sites, in the structure's order.", "The formation energy is relative to antiferromagnetic δ-Mn (lower in r²SCAN than its usual form), ferromagnetic fcc Ni and fcc Ir.", "Our list of phases has no other structure of this formula, so none was compared.", "r²SCAN can give a metal moments that are too large, or that the real one lacks, and can choose the wrong order."], "structure": {"cell": {"a": 3.642, "c": 7.291}, "sites": [["Mn", "2a", 0, 0, 0], ["Ni", "2b", 0, 0, 0.5], ["Ni", "2c", 0, 0.5, 0.25], ["Ir", "2d", 0, 0.5, 0.75]], "relaxed_in": "r²SCAN", "before_relaxation": {"source": "a calculated one from the Alexandria database", "space_group": "I-4m2", "cell": {"a": 3.651, "c": 7.267}, "sites": [["Mn", "2a", 0, 0, 0], ["Ni", "2b", 0, 0, 0.5], ["Ni", "2c", 0, 0.5, 0.25], ["Ir", "2d", 0, 0.5, 0.75]]}}, "values": {"formation_energy_eV_per_atom": -0.186, "energy_above_hull_meV_per_atom": 50, "cohesive_energy_eV_per_atom": 5.1, "band_gap_eV": 0.0, "states_at_fermi_level_per_eV_per_atom": 0.72, "unenhanced_sommerfeld_coefficient_mJ_per_K2_per_mol_of_atoms": 1.7, "density_g_per_cm3": 12.52, "volume_Å3_per_atom": 12.09, "magnetic_order": "antiferromagnetic", "kind_of_order_is_decided_in_this_method": true, "net_moment_μB_per_formula_unit": 0.0, "formation_energy_with_spin_orbit_eV_per_atom": -0.19, "band_gap_with_spin_orbit_eV": 0.0, "states_at_fermi_level_with_spin_orbit_per_eV_per_atom": 0.74, "dimensions_of_bonding": 3, "is_polar": false, "nearest_neighbours_Å": {"Mn–Ni": 2.57, "Ni–Ir": 2.57}, "neighbours": {"Mn": "8 Ni (4 at 2.57 and 4 at 2.58 Å) and 4 Ir at 2.58 Å [cuboctahedron]", "Ni1": "4 Mn at 2.57 Å, 4 Ni at 2.58 Å and 4 Ir at 2.58 Å [cuboctahedron]", "Ni2": "4 Ir at 2.57 Å, 4 Mn at 2.58 Å and 4 Ni at 2.58 Å [cuboctahedron]", "Ir": "8 Ni (4 at 2.57 and 4 at 2.58 Å) and 4 Mn at 2.58 Å [cuboctahedron]"}, "shortest_distances_of_other_pairs_Å": {"Mn–Mn": 3.64, "Ir–Ir": 3.64}, "lowest_mixture_of_other_formulas": [{"formula": "MnIr", "space_group": "P4/mmm", "share_of_atoms": 0.5, "formation_energy_eV_per_atom": -0.471, "structure_is_by_analogy": true}, {"formula": "Ni", "share_of_atoms": 0.5}], "energy_above_that_mixture_meV_per_atom": 50}, "run_times": {"relaxation_and_ground_state": ["The learned potential PET-OMat, first guess at the structure, which DFT may not use (4 atoms): 9 s on 4 vCPUs (AMD EPYC).", "r²SCAN single point, 2 runs (4 atoms, spin-polarised): 34 s (800 k-points, light settings) and 38 s (200 k-points) on 4 vCPUs (AMD EPYC).", "r²SCAN relaxation (4 atoms, 864 k-points, spin-polarised, 6 steps): 30 s on 4 vCPUs (AMD EPYC).", "r²SCAN relaxation, 2 runs (spin-polarised, 5 steps): 14 s (8 atoms, 384 k-points) and 15 s (4 atoms, 4,500 k-points) on 16 vCPUs (AMD EPYC).", "r²SCAN single point, 8 runs (spin-polarised): from 10 s (4 atoms, 800 k-points, light settings) to 50 s (8 atoms, 968 k-points) on 4 vCPUs (AMD EPYC), summing to 2.8 min.", "r²SCAN single point, 3 runs (spin-polarised, light settings): from 12 s (8 atoms, 500 k-points) to 26 s (16 atoms, 256 k-points) on 16 vCPUs (AMD EPYC), summing to 63 s.", "r²SCAN single point with band energies (8 atoms, 968 k-points, bands at 214 k-points, spin-polarised): 23 s on 16 vCPUs (AMD EPYC).", "r²SCAN single point with density of states (8 atoms, 216 k-points, 1,728-point k-mesh for the density of states, spin-polarised): 13 s on 16 vCPUs (AMD EPYC).", "r²SCAN+SOC single point with density of states (8 atoms, 216 k-points, 1,728-point k-mesh for the density of states): 26 s on 16 vCPUs (AMD EPYC).", "Together these used 60 vCPU-minutes."]}}